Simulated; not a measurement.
{"title": "Co-reactant's ligand exchange, on amorphous SiO₂ with 4.1 OH per nm²: first AlMe₂(OiPr) monomer binds at O–H and loses Me as CH₄; then the grafted group loses Me as CH₄ to another O–H; and in this step H₂O replaces the grafted group's OiPr with OH, releasing iPrOH", "sort": "co-reactant's ligand exchange", "process": "Steps of this sort occur in a co-reactant's half-cycle of atomic layer deposition. These molecules and this surface are one of many combinations that were calculated for comparison, and need not be a working process.", "equation": "(O)₂Al(OiPr)* + H₂O → (O)₂Al(OH)* + iPrOH", "notation": "A star marks what is bound to the surface. The atoms before a grafted atom count the surface's hydrogens that its ligands have taken, and it may be bonded to more. Me is methyl and OiPr is isopropoxo.", "surface": "amorphous SiO₂ with 4.1 OH per nm², carrying the product of O–H* + AlMe₂(OiPr) → O–AlMe(OiPr)* + CH₄, and then of O–H* + O–AlMe(OiPr)* → (O)₂Al(OiPr)* + CH₄. Its Al atom is bonded to two O, one OH and one Si of the face's own", "molecules": ["AlMe₂(OiPr), isopropoxodimethylaluminium (DMAI)", "H₂O, water", "iPrOH, isopropanol"], "series": [{"series": "on several surfaces: first AlMe₂(OiPr) monomer binds at X–H and loses Me as CH₄; then the grafted group loses Me as CH₄ to another X–H; and in this step H₂O replaces the grafted group's OiPr with OH, releasing iPrOH", "what_changes": "the surface", "here": "amorphous SiO₂ with 4.1 OH per nm²"}], "method": {"slab": "The slab was cut from a glass that the learned potential PET-MAD-S 1.6 quenched from the melt, and that r²SCAN+rVV10 relaxed to zero stress. Its lower part is held, and the cut bonds there are capped with H or OH. That potential chose which silanols to condense, and annealed the top, and r²SCAN+rVV10 then chose among several forms. This is one patch of 1.5 nm² of one glass, whose sites differ from each other and from other patches'. It has strained small rings, and hollows about 5 Å deep. The first exchange was kept to silanols with another Si's within 3.2 Å, so that a second is in reach. For this record DFT relaxed all but the 34 held atoms of the slab's 111 (AlSi₂₉C₃H₁₇O₆₁), in a periodic cell of 12.05 by 12.04 Å at 91° (1.45 nm²) that is 27.5 Å high. Any DFT that went into making the slab beforehand, as for its lattice constants, was done in our DFT code, another plane-wave PAW code.", "dft": "Plane-wave PAW DFT in VASP 6.6.1, with a cutoff of 500 eV, the Γ point alone, Gaussian smearing of 0.01 eV and a dipole correction. Each gas is one molecule in a box, at the same cutoff. The PAW datasets are VASP's Al, C_GW_new, H_GW, O_GW_new and Si, whose projectors are applied in real space on slabs. Structures were converged on r²SCAN+rVV10's own forces, to 0.03 eV/Å unless a doubt says otherwise, by our optimiser, in which a learned potential only chooses the next point. Each energy is then a single point from a fresh start, with its total moment held at a whole number. Where a closed shell on a slab had orbitals that polarise easily, or a narrow gap, a start with opposed moments was tried too, and a triplet if that won, if the gap was narrow or, in r²SCAN+rVV10, if one atom had filled and empty levels close together. A molecule with a small gap was tried at other total moments. Other methods began from r²SCAN+rVV10's moments, and on a slab kept an open shell's total. The lowest state is given, and that search can miss a lower one. The values in HSE06-D3(BJ), rev-vdW-DF2 and RPBE are such single points on r²SCAN+rVV10's structures, and not those methods' own minima or saddles. RPBE has no dispersion term, so can put a state that dispersion binds, as it does a large adsorbed molecule, far too high. Short launches in RPBE start each run, seed its spins, and print the charges of r²SCAN+rVV10's orbitals, which they then hold still. Their energies and forces, of which VASP can warn, aren't used.", "search": "Paths were searched with the potential PET-MAD (PET-MAD-S 1.6, learned from r²SCAN without spin), with D3(BJ) added. From 4 choices of reacting atoms it relaxed 207 poses with the bonds half made, tried to climb from 32 of them to saddles, and drove the bonds from 20 other starts, and found 40 paths, repeats included. The choices were of these sorts: at the grafted Al, with the molecule's hydrogen going straight to the OiPr; at the grafted Al, with the molecule's proton passed on by an OH bonded to one Si; at the grafted Al, with the molecule's proton passed on by an OH bonded to one Al and one Si. A second learned potential made 164 further searches for saddles and relaxed 200 poses of the adsorbed gas. The path that is given began as the second potential's proposal. 5 of the lowest paths were then tried in DFT. The record gives one that runs downhill from the gas if there is one, and otherwise the lowest, preferring those without side reactions. Each saddle has a negative curvature in DFT, and was followed down on both sides. A lower path, or another reaction altogether, may exist. Any barrier between the gas and the path's start wasn't searched for in DFT.", "clusters": "A value “on a cluster” is the slab's in HSE06-D3(BJ), plus the named method's less HSE06-D3(BJ)'s on C3H13AlO7Si, which is cut from each structure around the reacting atoms, with H on its 3 cut bonds. A gas is its own cluster. Those runs are PySCF's, all-electron and scalar-relativistic (X2C), with density fitting and no counterpoise correction. The functionals are in x2c-TZVPPall with added diffuse functions, and the VV10 and rVV10 terms are evaluated on densities that were converged without them. Whatever the cluster leaves out, such as most of a molecule's binding by dispersion, stays the hybrid's. As a test of the cut, the change from r²SCAN+rVV10 to HSE06-D3(BJ) in the barrier differs by 0.01 eV between cluster and slab, or 4% of that value. In six other cases, ωB97M-V's values on a cluster lay a mean 0.07 eV (6%) from its values on the whole slab in our DFT code, mostly binding more, and 0.19 eV (25%) for one adsorption.", "zero_point_terms": "They are harmonic, from the vibrations of 20 atoms at and around the reacting bonds, with all the others held. Each is for r²SCAN+rVV10's own states, and needn't suit a method whose value is between others. DFT's are from central differences of 0.03 Å, which soften the turning of an X–H, so that a free H₂'s or HF's reads up to about 200i cm⁻¹. "}, "known_errors": ["This sort of step missed our check against measurements. Against 4 measured apparent activation energies, of silanes with silica's OH and of water with Al–CH₃, with zero-point terms added, r²SCAN+rVV10 was off by 0.27 eV on average (31% of their mean size), and too low in 2. On the same structures the error was 0.26 eV (30%) in HSE06-D3(BJ), 0.28 eV (33%) in rev-vdW-DF2, 0.48 eV (56%) in RPBE. Of 5 differences over 0.3 eV between those cases, r²SCAN+rVV10 had the right sign in 3, and was off by 0.45 eV (55%) on average. One reference was measured in supercritical CO₂, and one is our slope through two measured rates. No barrier of a metal precursor, or on a nitride, was checked. As a rough test of energies, one molecule's ligand exchanges in r²SCAN+rVV10 released this share of a whole cycle's measured heat, which includes the film's condensation: 72% for Al₂O₃. These checks, and any counts of repeated searches, are from calculations in our DFT code, another code. On our DFT code's structures for 81 cases, VASP's barriers and energies differed from that code's by a mean 0.016 eV in r²SCAN+rVV10 (1.4% of their mean size), by 0.009 eV or less in HSE06-D3(BJ) and RPBE (under 1%), and by 0.031 eV in rev-vdW-DF2 (3%). In the 38 quickest of 64 cases that were repeated whole, r²SCAN+rVV10's values differed by a median 0.013 eV (1%). But three of those searches ended with another path or site, and had values up to fourfold, or 1.5 eV, apart.", "In 97 random steps of this kind, searched with one potential, a second search with twice the tries found a path more than 0.1 eV lower, or one with no barrier, in 16, where barriers averaged 0.9 eV. Three slower ones hadn't ended, and neither search can find a mechanism that wasn't among its routes.", "In our DFT code, a finer k-mesh moved barriers and reaction energies by under 0.01 eV on average (under 1%), and by 0.17 eV at most.", "Energies are electronic ones, extrapolated to no smearing, with no zero-point, thermal or entropy terms and no spin–orbit coupling. They hold for this slab and coverage, and the slab's size wasn't varied for this case."], "reacting_bonds": {"site_and_mechanism": "at the grafted Al, with the molecule's hydrogen going straight to the OiPr", "bonds_to_form": ["H113–O104", "Al100–O112"], "bonds_to_break": ["O112–H113"], "bonds_free_to_break_or_stay": ["Al100–O104"]}, "outcome": "One saddle was found on the path. The path's largest rise is from the path's end to the products apart.", "values": [{"quantity": "barrier", "definition": "The energy of the saddle less that of the adsorbed complex. The path itself starts 0.13 eV above the latter, and no barrier between those two was calculated.", "eV": {"r²SCAN+rVV10": 0.37, "HSE06-D3(BJ)": 0.37, "rev-vdW-DF2": 0.34, "RPBE": 0.33, "ωB97M-V on a cluster": 0.46}, "agreement": "The slab's 3 methods with dispersion span 0.03 eV, or 8% of r²SCAN+rVV10's value.", "zero_point_term_to_add_eV": {"r²SCAN+rVV10": -0.08}}, {"quantity": "saddle's energy from the gas", "definition": "The energy of the saddle less that of the reactants apart. It's negative where the saddle lies below the gas's level.", "eV": {"r²SCAN+rVV10": -0.91, "HSE06-D3(BJ)": -0.83, "rev-vdW-DF2": -0.85, "RPBE": -0.41, "ωB97M-V on a cluster": -0.79}, "agreement": "The slab's 3 methods with dispersion agree on the sign, and span 0.08 eV, or 9% of r²SCAN+rVV10's value. RPBE, without dispersion, has the same sign as r²SCAN+rVV10.", "zero_point_term_to_add_eV": {"r²SCAN+rVV10": 0.01}}, {"quantity": "reverse barrier", "definition": "The energy of the saddle less that of the path's end.", "eV": {"r²SCAN+rVV10": 0.65, "HSE06-D3(BJ)": 0.66, "rev-vdW-DF2": 0.6, "RPBE": 0.6, "ωB97M-V on a cluster": 0.77}, "agreement": "The slab's 3 methods with dispersion span 0.06 eV, or 9% of r²SCAN+rVV10's value.", "zero_point_term_to_add_eV": {"r²SCAN+rVV10": -0.08}}, {"quantity": "largest rise", "definition": "Each method's own largest rise from one state to a later one, between the reactants and the products, among the states that it calculated. In r²SCAN+rVV10 it's from the path's end to the products apart.", "eV": {"r²SCAN+rVV10": 1.87, "HSE06-D3(BJ)": 1.81, "rev-vdW-DF2": 1.71, "RPBE": 0.91, "ωB97M-V on a cluster": 1.85}, "agreement": "The slab's 3 methods with dispersion span 0.16 eV, or 9% of r²SCAN+rVV10's value.", "zero_point_term_to_add_eV": {"r²SCAN+rVV10": -0.06}}, {"quantity": "adsorption energy", "definition": "The energy of the adsorbed complex less that of the reactants apart. It's negative where the gas binds. The value includes a change of the surface's own, in which Si72–Al100 and O95–Al100 parted. Only places near the reacting sites were searched.", "eV": {"r²SCAN+rVV10": -1.28, "HSE06-D3(BJ)": -1.2, "rev-vdW-DF2": -1.2, "RPBE": -0.74, "ωB97M-V on a cluster": -1.24}, "agreement": "The slab's 3 methods with dispersion agree on the sign, and span 0.08 eV, or 6% of r²SCAN+rVV10's value. RPBE, without dispersion, has the same sign as r²SCAN+rVV10.", "zero_point_term_to_add_eV": {"r²SCAN+rVV10": 0.09}}, {"quantity": "reaction energy", "definition": "The energy of the products apart less that of the reactants apart. It's negative where the step releases energy. The surface after was relaxed from this path's end, and may not be in its lowest form.", "eV": {"r²SCAN+rVV10": 0.31, "HSE06-D3(BJ)": 0.32, "rev-vdW-DF2": 0.26, "RPBE": -0.1, "ωB97M-V on a cluster": 0.3}, "agreement": "The slab's 3 methods with dispersion agree on the sign, and span 0.06 eV, or 19% of r²SCAN+rVV10's value. RPBE, without dispersion, has the opposite sign to r²SCAN+rVV10.", "zero_point_term_to_add_eV": {"r²SCAN+rVV10": 0.03}}, {"quantity": "reaction energy to the lowest product found", "definition": "The same equation's energy, to the lowest product of a separate search over sites and conformers, which a learned potential proposed and DFT relaxed. No path to that product was calculated. This case's series take this value. Its route or site, before it relaxed: at the grafted Al, with the molecule's proton passed on by an OH bonded to one Al and one Si. In it O95 is bonded to H113, Si72 and Al100; Al100 is bonded to O96, O112, O94, O95 and Si72; O112 is bonded to H114 and Al100; H113 is bonded to O95.", "eV": {"r²SCAN+rVV10": 0.06, "HSE06-D3(BJ)": 0.09, "rev-vdW-DF2": 0.07, "RPBE": -0.14}, "agreement": "The slab's 3 methods with dispersion agree on the sign, and span 0.03 eV. RPBE, without dispersion, has the opposite sign to r²SCAN+rVV10."}, {"quantity": "reaction energy before anything leaves", "definition": "The energy of the path's end less that of the reactants apart.", "eV": {"r²SCAN+rVV10": -1.56, "HSE06-D3(BJ)": -1.49, "rev-vdW-DF2": -1.45, "RPBE": -1.01, "ωB97M-V on a cluster": -1.55}, "agreement": "The slab's 3 methods with dispersion agree on the sign, and span 0.11 eV, or 7% of r²SCAN+rVV10's value. RPBE, without dispersion, has the same sign as r²SCAN+rVV10.", "zero_point_term_to_add_eV": {"r²SCAN+rVV10": 0.09}}, {"quantity": "desorption energy of what leaves", "definition": "The energy of the products apart less that of the path's end. It includes the surface's relaxation afterwards, and no barrier to it was searched for.", "eV": {"r²SCAN+rVV10": 1.87, "HSE06-D3(BJ)": 1.81, "rev-vdW-DF2": 1.71, "RPBE": 0.91, "ωB97M-V on a cluster": 1.85}, "agreement": "The slab's 3 methods with dispersion agree on the sign, and span 0.16 eV, or 9% of r²SCAN+rVV10's value. RPBE, without dispersion, has the same sign as r²SCAN+rVV10.", "zero_point_term_to_add_eV": {"r²SCAN+rVV10": -0.06}}], "rate_constants": {"about": "log₁₀ of rates in s⁻¹ over one saddle at one site, by harmonic transition-state theory. Each takes its method's energies, and r²SCAN+rVV10's quantum vibrations of the atoms that the zero-point terms cover, with those under 50 cm⁻¹ raised to that. The spread is that of the methods with dispersion. It isn't the whole error, since tunnelling, other paths, anharmonic motion and the other atoms' entropy are left out. None is given where a barrier is too low for the theory, or from a molecule that the method binds by under 3kT. They haven't been checked against measurements, and aren't rates of growth or etching.", "tables": [{"of": "From the adsorbed complex over the saddle. The molecule can desorb instead, so this doesn't rank gases by how readily they react. The products lie above this saddle, so the whole step can be far slower.", "rates": [{"celsius": 100, "log10_per_second": {"r²SCAN+rVV10": 8.3, "HSE06-D3(BJ)": 8.3, "rev-vdW-DF2": 8.7, "RPBE": 8.9, "ωB97M-V on a cluster": 7.2}, "spread_in_decades": 1.5}, {"celsius": 200, "log10_per_second": {"r²SCAN+rVV10": 9.1, "HSE06-D3(BJ)": 9.1, "rev-vdW-DF2": 9.4, "RPBE": 9.6, "ωB97M-V on a cluster": 8.2}, "spread_in_decades": 1.2}, {"celsius": 300, "log10_per_second": {"r²SCAN+rVV10": 9.7, "HSE06-D3(BJ)": 9.6, "rev-vdW-DF2": 9.9, "RPBE": 10.0, "ωB97M-V on a cluster": 8.9}, "spread_in_decades": 1.0}, {"celsius": 400, "log10_per_second": {"r²SCAN+rVV10": 10.0, "HSE06-D3(BJ)": 10.0, "rev-vdW-DF2": 10.2, "RPBE": 10.4, "ωB97M-V on a cluster": 9.4}, "spread_in_decades": 0.8}]}, {"of": "Backwards from the path's end over the saddle. The molecule can desorb instead, so this doesn't rank gases by how readily they react.", "rates": [{"celsius": 100, "log10_per_second": {"r²SCAN+rVV10": 4.3, "HSE06-D3(BJ)": 4.2, "rev-vdW-DF2": 5.0, "RPBE": 5.1, "ωB97M-V on a cluster": 2.8}, "spread_in_decades": 2.2}, {"celsius": 200, "log10_per_second": {"r²SCAN+rVV10": 5.9, "HSE06-D3(BJ)": 5.8, "rev-vdW-DF2": 6.4, "RPBE": 6.5, "ωB97M-V on a cluster": 4.7}, "spread_in_decades": 1.7}, {"celsius": 300, "log10_per_second": {"r²SCAN+rVV10": 6.9, "HSE06-D3(BJ)": 6.9, "rev-vdW-DF2": 7.4, "RPBE": 7.4, "ωB97M-V on a cluster": 5.9}, "spread_in_decades": 1.5}, {"celsius": 400, "log10_per_second": {"r²SCAN+rVV10": 7.6, "HSE06-D3(BJ)": 7.6, "rev-vdW-DF2": 8.0, "RPBE": 8.1, "ωB97M-V on a cluster": 6.8}, "spread_in_decades": 1.2}]}]}, "notes": ["HSE06-D3(BJ)'s exact exchange is on VASP's coarser grid (PRECFOCK = Fast). "], "states": {"about": "All of these are r²SCAN+rVV10's, unless a key names another method. An atom's number is its place in the cell, and a bonded neighbour is any atom within about 1.3 times the sum of the covalent radii, which at a saddle can be a mere contact. Energies count from the surface before the step, with any arriving gas far away. An imaginary wavenumber is from DFT's curvature along a direction that the optimiser's model gave, so its size is roughly a lower limit. Stiff vibrations are the harmonic ones above 1300 cm⁻¹, of the atoms around the reacting bonds alone. A slab's gap and edges are those of the whole thin slab at its k-points, surface states and underside included, so they aren't the material's own. Where a molecule has no bound empty level, its LUMO is a state of its box. The dipole is the whole cell's, and is positive where its positive end is on top. Bader's charges are from VASP's smooth valence density, in basins that critic2 found, and in tests lay up to 0.23 e from those of our DFT code (about 6% of Si's, and 10% of H's). ", "in_order": [{"state": "the surface before the step", "is": "a minimum", "lengths_Å": {"Al100–O104": 1.71}, "bonded_neighbours_Å": {"Al100": "O96 1.70, O104 1.71, O94 1.75, O95 1.94, Si72 2.50", "O104": "C102 1.43, Al100 1.71"}, "bader_charges_e": {"Al100": 2.48, "O104": -1.38}, "gap_eV": {"r²SCAN+rVV10": 5.72, "HSE06-D3(BJ)": 6.74}, "band_edges_from_the_vacuum_eV": {"r²SCAN+rVV10": {"highest_filled": -7.18, "lowest_empty": -1.46}, "HSE06-D3(BJ)": {"highest_filled": -8.02, "lowest_empty": -1.27}}, "dipole_e_Å": -0.12}, {"state": "the arriving gas", "is": "a molecule of H₂O", "lengths_Å": {"O112–H113": 0.96}, "stiff_vibrations_per_cm": [1629, 3778, 3882], "bonded_neighbours_Å": {"O112": "H113 0.96, H114 0.96", "H113": "O112 0.96"}, "bader_charges_e": {"O112": -1.25, "H113": 0.62}, "homo_lumo_gap_eV": {"r²SCAN+rVV10": 7.19, "HSE06-D3(BJ)": 7.95}}, {"state": "the adsorbed complex", "is": "a minimum off the path, the lowest that was found with the gas whole, which may lie at another site", "energy_eV": -1.28, "lengths_Å": {"O112–H113": 0.97, "O112–Al100": 1.92, "H114–Al100": 2.48}, "bonded_neighbours_Å": {"Al100": "O104 1.68, O94 1.73, O96 1.73, O112 1.92", "O112": "H113 0.97, H114 0.98, Al100 1.92", "H113": "O112 0.97", "H114": "O112 0.98"}, "bader_charges_e": {"Al100": 2.49, "O112": -1.37, "H113": 0.68, "H114": 0.69, "sum over the atoms from the gas": 0.0}, "gap_eV": {"r²SCAN+rVV10": 4.32, "HSE06-D3(BJ)": 5.38}, "dipole_e_Å": -0.89, "other_bonds_since_the_reactants": "Si72–Al100 and O95–Al100 parted"}, {"state": "the path's start", "is": "a minimum", "energy_eV": -1.15, "lengths_Å": {"H113–O104": 2.32, "Al100–O112": 1.91, "O112–H113": 0.97, "Al100–O104": 1.7}, "other_bonds_since_the_reactants": "Si72–Al100 and O95–Al100 parted"}, {"state": "the saddle", "is": "a saddle", "energy_eV": -0.91, "lengths_Å": {"H113–O104": 1.29, "Al100–O112": 1.84, "O112–H113": 1.19, "Al100–O104": 1.79}, "angles_deg": {"O112–H113–O104": 133, "Al100–O104–H113": 75, "H113–O112–Al100": 75, "O104–Al100–O112": 78}, "imaginary_wavenumber_per_cm": 969, "bonded_neighbours_Å": {"Al100": "O94 1.71, O96 1.71, O104 1.79, O112 1.84, H113 1.90", "O104": "C102 1.45, Al100 1.79", "O112": "H114 0.96, H113 1.19, Al100 1.84", "H113": "O112 1.19, Al100 1.90"}, "bader_charges_e": {"Al100": 2.49, "O104": -1.33, "O112": -1.38, "H113": 0.64}, "gap_eV": {"r²SCAN+rVV10": 5.69, "HSE06-D3(BJ)": 6.72}, "dipole_e_Å": -0.19, "other_bonds_since_the_reactants": "Si72–Al100 and O95–Al100 parted"}, {"state": "the path's end", "is": "a minimum", "energy_eV": -1.56, "lengths_Å": {"H113–O104": 0.97, "Al100–O112": 1.71, "O112–H113": 2.43, "Al100–O104": 1.87}, "bonded_neighbours_Å": {"Al100": "O112 1.71, O96 1.72, O94 1.72, O104 1.87", "O104": "H113 0.97, C102 1.49, Al100 1.87", "O112": "H114 0.95, Al100 1.71", "H113": "O104 0.97"}, "bader_charges_e": {"Al100": 2.49, "O104": -1.28, "O112": -1.45, "H113": 0.67}, "gap_eV": {"r²SCAN+rVV10": 5.65, "HSE06-D3(BJ)": 6.8}, "dipole_e_Å": -0.32, "other_bonds_since_the_reactants": "Si72–Al100 and O95–Al100 parted"}, {"state": "the surface after the step", "is": "a minimum", "lengths_Å": {"Al100–O112": 1.67}, "stiff_vibrations_per_cm": [3672, 3900], "bonded_neighbours_Å": {"Al100": "O112 1.67, O96 1.68, O94 1.69", "O112": "H114 0.96, Al100 1.67"}, "bader_charges_e": {"Al100": 2.46, "O112": -1.46}, "gap_eV": {"r²SCAN+rVV10": 6.29, "HSE06-D3(BJ)": 7.36}, "band_edges_from_the_vacuum_eV": {"r²SCAN+rVV10": {"highest_filled": -8.21, "lowest_empty": -1.92}, "HSE06-D3(BJ)": {"highest_filled": -9.15, "lowest_empty": -1.78}}, "dipole_e_Å": -0.48, "other_bonds_since_the_reactants": "Si72–Al100 and O95–Al100 parted"}, {"state": "the leaving gas", "is": "a molecule of C₃H₈O", "lengths_Å": {"H113–O104": 0.96}, "bonded_neighbours_Å": {"O104": "H113 0.96, C102 1.43", "H113": "O104 0.96"}, "bader_charges_e": {"O104": -1.17, "H113": 0.61}, "homo_lumo_gap_eV": {"r²SCAN+rVV10": 6.25, "HSE06-D3(BJ)": 6.86}}]}, "structures": {"about": "Positions in Å of the reacting groups and the atoms that hold them, with the vacuum along +z. The slab is periodic in its plane, so two bonded atoms may be printed a cell apart. The minima and saddles are r²SCAN+rVV10's.", "the path's start": "O94 7.42 5.68 15.65; O96 7.29 2.86 16.14; Al100 6.57 4.39 16.42; C101 2.61 4.40 15.93; C102 3.90 3.61 16.03; C103 3.71 2.32 16.81; O104 4.89 4.42 16.66; H105 1.84 3.82 15.41; H106 2.77 5.33 15.39; H107 2.23 4.63 16.93; H108 4.23 3.35 15.01; H109 4.64 1.76 16.88; H110 3.36 2.55 17.82; H111 2.96 1.68 16.32; O112 6.88 4.94 18.23; H113 5.99 5.08 18.58; H114 7.38 5.76 18.31", "the saddle": "O94 7.43 5.69 15.65; O96 7.27 2.86 16.14; Al100 6.62 4.41 16.44; C101 2.50 4.19 15.96; C102 3.84 3.49 16.04; C103 3.82 2.29 16.97; O104 4.83 4.44 16.49; H105 1.75 3.53 15.54; H106 2.57 5.08 15.34; H107 2.17 4.49 16.96; H108 4.15 3.17 15.04; H109 4.79 1.80 17.01; H110 3.52 2.60 17.98; H111 3.09 1.55 16.61; O112 6.28 4.78 18.21; H113 5.21 4.68 17.70; H114 6.46 5.64 18.60", "the path's end": "O94 7.43 5.65 15.67; O96 7.24 2.86 16.16; Al100 6.83 4.43 16.74; C101 2.75 4.25 15.71; C102 4.04 3.52 15.95; C103 3.90 2.26 16.76; O104 4.96 4.46 16.66; H105 2.07 3.61 15.13; H106 2.91 5.17 15.15; H107 2.25 4.49 16.65; H108 4.57 3.33 15.01; H109 4.87 1.81 16.98; H110 3.36 2.46 17.69; H111 3.31 1.53 16.19; O112 6.87 4.73 18.42; H113 4.60 4.68 17.53; H114 7.54 5.22 18.88"}, "run_times": ["search for the lowest product with the learned potential PET-MAD and D3(BJ), 3 runs (114 to 121 atoms): 561 to 1,060 s each on 16 vCPUs (AMD EPYC).", "first guesses at the step's saddles with the learned potential PET-MAD and D3(BJ), 3 runs (114 to 121 atoms): 331 to 1,013 s each on 16 vCPUs (AMD EPYC, Intel Xeon).", "relaxations with a learned potential, and not DFT, 4 runs (102 to 116 atoms): 17 to 100 s each on one shared H100.", "checks of the proposed structures with the learned potential PET-MAD and D3(BJ), 4 runs (114 to 121 atoms): 76 to 1,134 s each on 8 vCPUs (AMD EPYC).", "search for the step's paths with the learned potential PET-MAD and D3(BJ) (114 atoms): 8,865 s on 16 vCPUs (AMD EPYC).", "searches for saddles and their ends with a learned potential, and not DFT, 3 runs (114 atoms): 26 to 158 s each on one shared H100.", "single points of a molecule or a capped cluster in HSE06-D3(BJ), ωB97M-V, r²SCAN+rVV10, in a triple-zeta basis, in PySCF, 4 runs (22 to 25 atoms): 133 to 206 s each on 16 vCPUs (AMD EPYC).", "single points of a molecule or a capped cluster in HSE06-D3(BJ), ωB97M-V, r²SCAN+rVV10, in a triple-zeta basis, in PySCF, 3 runs (3 to 13 atoms): 15 to 70 s each on 8 vCPUs (AMD EPYC)."]}